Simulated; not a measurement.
{"formula": "HfGe2O6", "space_group": "C2/c", "property": "orbital make-up of the electronic states", "method": {"name": "r²SCAN, with Löwdin's projections of the states", "program": "our DFT code", "known_error": "In our tests on 61 crystals, our DFT code and VASP agreed within 0.05 eV on a centre and 1 point on a share nine times in ten, but another choice of orbitals often changes a share by 10 to 60% of itself, and typically moves a centre by 0.1 eV, or by 0.3 for an early metal's d and 0.7 for a metal's p."}, "notes": ["Our DFT code projects the states on free atoms' orbitals, made orthogonal by Löwdin's method, and our own script averages over energy, so counts and shares are approximate.", "A shell's centre is the mean energy of the middle 80% of its filled states, over all its element's atoms, and its marks are the means around their 10% and 90% points. Its count includes its share of the bonds, so a formally empty shell has one too.", "What a shell has below the lowest energy that is counted, as in the 2s bands of N, O and F, is left out, so its count can be short.", "Energies are from the valence-band top, and states are counted down to −12 eV, or −17 for Ge 4s. A shell may have gaps between its marks, so its centre is a mean and needn't be a level. Weight in a distant band can pull a mark far out, and the centre too.", "The shares of the highest filled and the lowest empty state are means over any states that are degenerate with them. Those within 0.3 eV can differ, since a flatter band nearby can outweigh that state.", "These states are calculated without spin–orbit coupling, which would split Hf 5d.", "The remaining notes are on the crystal's structure and ground state.", "The gap in r²SCAN is typically 20 to 30% too narrow, by our tests."], "caution": "Some of these results are doubtful; see the notes after them.", "values": {"filled_shells": {"Hf 5d": {"electrons_per_atom": 1.7, "centre_eV": -2.94, "lower_mark_eV": -5.2, "upper_mark_eV": -0.9}, "Ge 4s": {"electrons_per_atom": 0.5, "centre_eV": -7.09, "lower_mark_eV": -8.2, "upper_mark_eV": -5.0}, "Ge 4p": {"electrons_per_atom": 0.9, "centre_eV": -3.82, "lower_mark_eV": -5.4, "upper_mark_eV": -1.6}, "O 2p": {"electrons_per_atom": 5.0, "centre_eV": -2.03, "lower_mark_eV": -5.2, "upper_mark_eV": -0.4}}, "shares_within_0.3_eV_of_the_valence_band_top_percent": {"O 2p": 97, "Hf 5d": 1, "the rest": 1}, "shares_within_0.3_eV_of_the_conduction_band_bottom_percent": {"Ge 4s": 40, "O 2p": 12, "Hf 5d": 5, "Ge 4p": 3, "the rest": 41}, "shares_of_the_highest_filled_state_percent": {"O 2p": 98, "Hf 5d": 1, "the rest": 1}, "shares_of_the_lowest_empty_state_percent": {"Ge 4s": 39, "O 2p": 10, "Hf 5d": 2, "Ge 4p": 1, "the rest": 47}}, "structure": {"cell": {"a": 10.188, "b": 9.296, "c": 5.649, "beta": 109.48}, "sites": [["Hf", "4e", 0, 0.107, 0.25], ["Ge", "8f", 0.2012, 0.417, 0.2504], ["O", "8f", 0.1148, 0.0626, 0.6298], ["O", "8f", 0.134, 0.4911, 0.9528], ["O", "8f", 0.1456, 0.2405, 0.2303]], "relaxed_in": "r²SCAN", "starting_structure": "a calculated one from the Alexandria database"}, "ground_state": {"method": "r²SCAN", "program": "our DFT code", "energy_above_hull_meV_per_atom": 63, "magnetic_order": "none"}, "notes_on_the_results": {"notes": ["The rest of the states lies in shells that aren't named, such as most elements' outer s, or in no orbital, as between the atoms. At the conduction-band bottom it is so large that the named shells are a poor description. Most metals' empty p shells aren't projected on, so their neighbours' counts and shares take in part of that weight."]}, "run_times": {"this_property": ["Our DFT code, r²SCAN single point with density of states (18 atoms, 80 k-points, 891-point k-mesh for the density of states): 24 s on 16 vCPUs (AMD EPYC)."]}}